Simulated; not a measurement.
{"formula": "V2InC", "space_group": "R-3m", "property": "plasma frequency and Fermi velocity", "method": {"name": "r²SCAN", "program": "The DFT code and BoltzTraP2 26.3.1", "known_error": "In our tests on 28 metals, its plasma frequencies missed the measured ones by 13% in the median and were mostly too high, most of all in the magnets Fe and FeSn, at 1.7 and 2.6 times the measured."}, "notes": ["BoltzTraP2 interpolated the bands from 512 irreducible k-points. The sums over the Fermi surface are at 300 K, without spin–orbit coupling, averaged over magnetic domains. The plasma frequency is Drude's, unscreened. All electrons are taken to have one mean free path λ, which isn't calculated. Correlations that make electrons heavier are left out.", "These are the figures of the magnetic order that is given, and can change much with that order."], "caution": "The crystal's structure or ground state is in some doubt; see the notes after the results.", "values": {"plasma_frequency_eV": 3.05, "rms_fermi_velocity_1e5_m_per_s": 2.93, "resistivity_times_mean_free_path_1e-16_ohm_m2": 16.7, "lowest_plasma_frequency_eV": 2.94, "highest_plasma_frequency_eV": 3.1, "resistivity_times_mean_free_path_along_best_axis_1e-16_ohm_m2": 16.3, "resistivity_times_mean_free_path_along_worst_axis_1e-16_ohm_m2": 17.6}, "structure": {"cell": {"a": 3.017, "c": 20.419}, "sites": [["V", "6c", 0, 0, 0.2179], ["In", "3a", 0, 0, 0], ["C", "3b", 0, 0, 0.5]], "relaxed_in": "r²SCAN", "starting_structure": "a calculated one from the Alexandria database"}, "ground_state": {"method": "r²SCAN", "program": "dft", "energy_above_hull_meV_per_atom": 38, "magnetic_order": "antiferromagnetic"}, "notes_on_the_results": {"notes": ["The plasma frequency is 3.10 eV in the ab plane and 2.94 along c, with a root mean square of 3.05. On their own k-mesh, these sums have 0.56 states per eV and atom at the Fermi level.", "The resistivity times λ is 16.3 × 10⁻¹⁶ Ω m² in the ab plane and 17.6 along c, with a harmonic mean of 16.7.", "The remaining notes are on the crystal's structure and ground state.", "The crystal lies 38 meV per atom above another structure of this formula, one from the Materials Project in space group P6_3/mmc.", "DFT often gives a metal weak moments that the real one lacks, so this one's may not be real.", "In its magnetic order, a distortion strains the crystal by up to 0.5% and shifts atoms by up to 0.01 Å, which is averaged out in the structure that is given."]}, "run_times": {"this_property": ["r²SCAN single point with band energies, 3 runs (8 atoms, 2,662 k-points, spin-polarised): from 36 s (bands at 512 k-points) to 38 s (bands at 320 k-points) on 16 vCPUs, summing to 1.9 min.", "BoltzTraP2, band interpolation and Boltzmann transport, 2 runs (8 atoms, 10 bands): 5 s (192 irreducible k-points) and 5 s (512 irreducible k-points) on 4 vCPUs (AMD EPYC).", "Together these used 31 vCPU-minutes."]}}